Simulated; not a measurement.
{"formula": "Ag3FePd3O8", "space_group": "C2/m", "property": "electric field gradients and quadrupole couplings", "method": {"name": "r²SCAN+U (U = 2.5 eV on Fe)", "program": "dft", "known_error": "In our tests on 74 crystals, none a known magnet or with a U, 83 quadrupole couplings lay typically 10% from the measured ones, but small ones can be far off, and in four salts with nearly degenerate d orbitals Fe's Mössbauer splittings were mostly 1.6 to 3 times too large."}, "notes": ["The gradients are for atoms at rest. Vzz is the tensor's principal value of largest size. A coupling is the size of eQVzz/h, for the isotope's tabulated quadrupole moment Q (Stone, IAEA, INDC(NDS)-0833, 2021). A site's number counts its element's sites in the structure's order.", "The gradients are those of the magnetic state, whose order, uneven filling of the orbitals or slight distortion can give a site a gradient or an asymmetry that the structure's symmetry forbids. Where it makes a site's atoms differ, the largest is given. An NQR line leaves out the hyperfine field of that order, which would split it.", "The remaining notes are on the crystal's structure and ground state.", "r²SCAN+U can choose the wrong magnetic order, or give one to a crystal that really has none."], "caution": "Some of these results are doubtful; see the notes after them.", "structure": {"cell": {"a": 10.705, "b": 6.158, "c": 7.156, "beta": 118.77}, "sites": [["Ag", "2a", 0, 0, 0], ["Ag", "4e", 0.25, 0.25, 0], ["Fe", "2d", 0, 0.5, 0.5], ["Pd", "2c", 0, 0, 0.5], ["Pd", "4f", 0.25, 0.25, 0.5], ["O", "4i", 0.1202, 0, 0.3227], ["O", "4i", 0.3828, 0, 0.653], ["O", "8j", 0.1366, 0.2487, 0.6636]], "relaxed_in": "r²SCAN+U (U = 2.5 eV on Fe)", "starting_structure": "a calculated one from the Alexandria database"}, "values": {"sites": {"Ag1": {"Vzz_1e21_V_per_m2": -18.8, "asymmetry": 0.11}, "Ag2": {"Vzz_1e21_V_per_m2": -16.5, "asymmetry": 0.03}, "Fe": {"Vzz_1e21_V_per_m2": -5.59, "asymmetry": 0.63}, "Pd1": {"Vzz_1e21_V_per_m2": null}, "Pd2": {"Vzz_1e21_V_per_m2": null}, "O1": {"Vzz_1e21_V_per_m2": -5.43, "asymmetry": 0.09, "Vzz_axis": "towards a neighbouring Pd", "isotope": "17O", "quadrupole_coupling_size_MHz": 3.36, "highest_NQR_line_MHz": 1.01}, "O2": {"Vzz_1e21_V_per_m2": -10.1, "asymmetry": 0.38, "Vzz_axis": "at 25° to its shortest bond (to Fe)", "isotope": "17O", "quadrupole_coupling_size_MHz": 6.28, "highest_NQR_line_MHz": 1.83}, "O3": {"Vzz_1e21_V_per_m2": -6.86, "asymmetry": 0.16, "Vzz_axis": "towards a neighbouring Fe", "isotope": "17O", "quadrupole_coupling_size_MHz": 4.24, "highest_NQR_line_MHz": 1.27}}}, "ground_state": {"method": "r²SCAN+U", "program": "dft", "energy_above_hull_meV_per_atom": 90, "magnetic_order": "antiferromagnetic", "kind_of_order_is_decided_in_this_method": false}, "notes_on_the_results": {"notes": ["In 10²¹ V/m², Vzz comes out as −9.53 (asymmetry 0.20) at Pd1 and −2.98 (asymmetry 0.22) at Pd2. That isn't given as a value, since it's what is left of large parts that cancel, on which our codes have disagreed.", "By Löwdin's projections, O1's p orbital along the axis of Vzz holds 1.73 electrons, and the two across it 1.61 each on average; O2's p orbital along the axis of Vzz holds 1.82 electrons, and the two across it 1.56 each on average; O3's p orbital along the axis of Vzz holds 1.78 electrons, and the two across it 1.61 each on average. These counts move charge from anions to cations, so they compare only between sites with like neighbours, and to about 0.03 electron. In our tests such counts followed large changes of a gradient, but not always those of about 10%.", "At Ag1, Ag2 and Fe, a coarser mesh of k-points may change the gradient by up to a quarter, or by 0.04 × 10²¹ V/m² where it is small.", "The remaining notes are on the crystal's structure and ground state.", "Started from a learned potential's guess instead, DFT relaxes the crystal into another form, with space group C2/m and 13.91 Å³ per atom, which is 3 meV per atom lower.", "The electrons with a U may settle in several states, and this is the lowest that a search found in this cell.", "The crystal comes out as a metal with its U, which suits insulators: a U favours moments, and an order of charges or orbitals that would open a gap can be missed."]}, "run_times": {"this_property": ["r²SCAN+U single point with electric field gradients, 2 runs (30 atoms, spin-polarised): 3.1 min (288 k-points) and 4.2 min (144 k-points) on 16 vCPUs.", "r²SCAN+U single point (30 atoms, 240 k-points, spin-polarised): 4.7 min on 16 vCPUs (Intel Xeon).", "Together these used 3.2 vCPU-hours."]}}